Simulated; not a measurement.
{"formula": "Ti5Te", "space_group": "P-62m", "property": "Bader charges", "method": {"name": "r²SCAN, with Bader's analysis of the density", "program": "our DFT code", "known_error": "In our tests on over 100 crystals, our DFT code's and VASP's mean charges of an element differed by 0.01 e in the median, and by about 0.3 e at most, in perchlorates, where our DFT code's match a calculation with all the electrons."}, "notes": ["Sites are numbered by element in the order of the structure's list, and are given only where an element's atoms differ by 0.05 e or more.", "A Bader charge is not an oxidation state: in a salt it's usually smaller, and in an alloy it also counts how the atoms share the space.", "Our own script averages the atoms' charges, and gives any maximum of the density on a bond between two like atoms of a non-metal or metalloid to those atoms.", "Electrons between the atoms, as in an electride, count as an atom's unless the density has a maximum there.", "The values leave out spin–orbit coupling."], "caution": "The crystal's structure or ground state is in some doubt; see the notes after the results.", "structure": {"cell": {"a": 5.057, "c": 4.768}, "sites": [["Ti", "2c", "1/3", "2/3", 0], ["Ti", "3g", 0.3212, 0, 0.5], ["Te", "1a", 0, 0, 0]], "relaxed_in": "r²SCAN", "starting_structure": "a calculated one from the Open Quantum Materials Database"}, "values": {"mean_charges_e": {"Ti": 0.32, "Te": -1.59}, "charges_of_unlike_sites_e": {"Ti1": 0.26, "Ti2": 0.35}, "mean_basin_volumes_Å3": {"Ti": 15.7, "Te": 27.3}}, "ground_state": {"method": "r²SCAN", "program": "our DFT code", "energy_above_hull_meV_per_atom": 151, "magnetic_order": "ferrimagnetic", "kind_of_order_is_decided_in_this_method": false}, "notes_on_the_results": {"notes": ["The remaining notes are on the crystal's structure and ground state.", "The magnetic order is undecided, since the lowest states are too close to rank with confidence. DFT often gives a metal weak moments that the real one lacks, so this one's may not be real."]}, "run_times": {"this_property": ["Our DFT code, r²SCAN single point with Bader charges (6 atoms, 1,100 k-points, spin-polarised): 1.7 min on 4 vCPUs (AMD EPYC)."]}}